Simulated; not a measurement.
{"formula": "LaY2N3", "space_group": "C2/m", "property": "Seebeck coefficient against doping and temperature", "of": {"carriers": "holes"}, "method": {"name": "Boltzmann equation at a constant relaxation time, on r²SCAN's bands with spin–orbit coupling", "program": "The DFT code and BoltzTraP2 26.3.1", "known_error": "In our tests on 18 doped crystals with gaps under 1 eV in r²SCAN, it missed 76 measured coefficients by 24 μV/K in the median, and nine in ten by under 100."}, "notes": ["BoltzTraP2 interpolated the bands from 524 k-points that symmetry leaves distinct, and misses further points near the edges by about 2 meV.", "The undoped values hang on the gap, and the coefficient above all on the assumption that electrons and holes have the same relaxation time. At 300 K they hold only for a perfect crystal, since a real one's defects can outnumber so few carriers. At 300 K the coefficient can be tens of μV/K off, since the sums count no state over 18 kT from the Fermi level.", "Each mass is that of one parabolic band with as many holes and the same conductivity or Seebeck coefficient. Those are of the holes alone, and count the undoped crystal's own among them.", "The values without an axis are for grains of all orientations side by side. In so low a symmetry the axes are the conductivity's principal ones, which are found anew at each doping and temperature.", "While one sign of carrier conducts, the coefficient depends on how the relaxation time changes with energy, and not on its length. The second set of values has scattering in proportion to the density of states, which in doped crystals missed measurements by more, nearly always falling short, and sometimes had the wrong sign.", "Doping only moves the Fermi level in the static crystal's bands, which is crude at 10²¹ per cm³. Phonon drag and polarons are left out, and whether the crystal can be so doped or so heated isn't calculated."], "caution": "Some of these results are doubtful; see the notes after them.", "structure": {"cell": {"a": 6.165, "b": 10.684, "c": 6.171, "beta": 109.42}, "sites": [["La", "4g", 0, 0.3328, 0], ["Y", "2a", 0, 0, 0], ["Y", "2d", 0, 0.5, 0.5], ["Y", "4h", 0, 0.1636, 0.5], ["N", "4i", 0.2358, 0, 0.7407], ["N", "8j", 0.2478, 0.161, 0.2603]], "relaxed_in": "r²SCAN", "starting_structure": "a calculated one from the Alexandria database"}, "values": {"net_doping_per_cm3": [1e+18, 1e+19, 1e+20, 1e+21], "seebeck_coefficient_microvolt_per_K": {"300 K": [609, 412, 229, 94], "600 K": [461, 526, 335, 162], "900 K": [-144, 218, 385, 205]}, "seebeck_coefficient_with_scattering_by_density_of_states_microvolt_per_K": {"300 K": [490, 297, 138, 37], "600 K": [-188, 403, 238, 83], "900 K": [-365, -294, 247, 126]}, "seebeck_coefficient_by_axis_microvolt_per_K": {"best conducting": {"300 K": [602, 406, 225, 94], "600 K": [517, 527, 336, 164], "900 K": [-87, 280, 391, 211]}, "second": {"300 K": [617, 420, 234, 96], "600 K": [436, 531, 340, 165], "900 K": [-160, 195, 386, 206]}, "third": {"300 K": [612, 415, 229, 91], "600 K": [415, 520, 330, 154], "900 K": [-186, 163, 374, 194]}}, "conductivity_over_relaxation_time_1e18_per_ohm_m_s": {"300 K": [0.044, 0.44, 4.3, 39], "600 K": [0.051, 0.39, 3.8, 35], "900 K": [0.57, 0.56, 3.2, 29]}, "conductivity_over_relaxation_time_by_axis_1e18_per_ohm_m_s": {"best conducting": {"300 K": [0.055, 0.55, 5.3, 47], "600 K": [0.059, 0.47, 4.6, 42], "900 K": [0.58, 0.63, 3.9, 36]}, "second": {"300 K": [0.039, 0.39, 3.9, 37], "600 K": [0.048, 0.36, 3.5, 33], "900 K": [0.58, 0.55, 3.0, 28]}, "third": {"300 K": [0.038, 0.38, 3.8, 34], "600 K": [0.045, 0.33, 3.3, 29], "900 K": [0.55, 0.49, 2.6, 24]}}, "undoped_seebeck_coefficient_microvolt_per_K": {"300 K": -469, "600 K": -240, "900 K": -181}, "undoped_seebeck_coefficient_with_scattering_by_density_of_states_microvolt_per_K": {"300 K": -918, "600 K": -513, "900 K": -364}, "undoped_seebeck_coefficient_by_axis_microvolt_per_K": {"best conducting": {"300 K": -571, "600 K": -271, "900 K": -196}, "second": {"300 K": -568, "600 K": -156, "900 K": -130}, "third": {"300 K": -243, "600 K": -290, "900 K": -219}}, "undoped_conductivity_over_relaxation_time_1e18_per_ohm_m_s": {"300 K": 3.8e-05, "600 K": 0.044, "900 K": 0.6}, "undoped_conductivity_over_relaxation_time_by_axis_1e18_per_ohm_m_s": {"best conducting": {"300 K": 4e-05, "600 K": 0.045, "900 K": 0.61}, "second": {"300 K": 3.9e-05, "600 K": 0.043, "900 K": 0.61}, "third": {"300 K": 3.5e-05, "600 K": 0.043, "900 K": 0.58}}, "undoped_carriers_of_each_sign_per_cm3": {"300 K": 240000000000000.0, "600 K": 3e+17, "900 K": 4.7e+18}, "fermi_level_below_the_valence_band_top_eV": {"300 K": [-0.1, -0.04, 0.03, 0.14], "600 K": [-0.28, -0.16, -0.04, 0.11], "900 K": [-0.37, -0.3, -0.14, 0.06]}, "conductivity_mass_in_electron_masses": {"300 K": [0.64, 0.64, 0.65, 0.72], "600 K": [0.73, 0.73, 0.74, 0.81], "900 K": [0.88, 0.88, 0.89, 0.96]}, "seebeck_mass_in_electron_masses": {"300 K": [2.4, 2.5, 2.6, 3.3], "600 K": [3.1, 3.1, 3.1, 3.4], "900 K": [3.3, 3.3, 3.3, 3.3]}, "highest_power_factor_over_relaxation_time_1e10_W_per_m_K2_s": {"300 K": 34, "600 K": 90, "900 K": 120}, "doping_at_that_power_factor_per_cm3": {"300 K": 1e+21, "600 K": 1e+21, "900 K": 1e+21}, "seebeck_coefficient_at_that_power_factor_microvolt_per_K": {"300 K": 94, "600 K": 162, "900 K": 205}, "with_a_coefficient_of_at_least_100_microvolt_per_K": {"highest_power_factor_over_relaxation_time_1e10_W_per_m_K2_s": {"300 K": 34}, "doping_at_that_power_factor_per_cm3": {"300 K": 9e+20}, "seebeck_coefficient_at_that_power_factor_microvolt_per_K": {"300 K": 100}}, "gap_of_these_bands_eV": 0.59}, "ground_state": {"method": "r²SCAN", "program": "dft", "energy_above_hull_meV_per_atom": 50, "magnetic_order": "none"}, "notes_on_the_results": {"notes": ["The undoped crystal's own electrons and holes change the coefficient by 10 μV/K or more up to 10¹⁸ per cm³ at 600 K and up to 10¹⁹ at 900 K, and the second set's often at heavier doping and lower temperature too. Those values, of which some even have their sign reversed, hang on the gap, and on giving electrons and holes the same relaxation time. r²SCAN usually makes a gap too narrow. HSE06 gives these bands a gap of 1.04 eV.", "The bands have a gap of 0.59 eV, against a gap of 0.61 eV without spin–orbit coupling. r²SCAN puts empty f bands too low and filled ones too high, so these results would be unreliable if the narrow f bands of La lay near a band edge, which this calculation doesn't tell.", "Within 0.3 eV of their top, the valence bands have maxima at Γ (one valley, shared by 2 bands), at the zone-boundary point k = (0.5, 0.5, −0.5) (2 valleys, 0.03 eV lower), at the zone-boundary point k = (0, 1, 0) (one valley, 0.04 eV lower), at Γ (one valley, 0.07 eV lower) and further off at other points. Here k is in the reciprocal axes of the conventional cell. Valleys with a barrier of under 15 meV between them count as one.", "The highest power factor is sought among the dopings of 10¹⁷ to 10²¹ per cm³ that give the coefficient the carriers' own sign, and leave the Fermi level within 0.5 eV of the gap. At 300, 600 and 900 K it is still rising at one of those limits. At 300 K its coefficient is under 100 μV/K in size, so the carriers' own conduction of heat would leave a poor thermoelectric.", "The remaining notes are on the crystal's structure and ground state.", "At its size, the gap in r²SCAN is typically 20 to 40% too narrow, by our tests, and can be under half the real one."]}, "run_times": {"this_property": ["r²SCAN+SOC single point with band energies, 3 runs (12 atoms, 96 k-points): from 25 s (bands at 232 k-points) to 71 s (bands at 256 k-points) on 16 vCPUs, summing to 2.1 min.", "BoltzTraP2, band interpolation and Boltzmann transport (12 atoms, 12 bands, 524 irreducible k-points): 7 s on 4 vCPUs (AMD EPYC).", "BoltzTraP2, band interpolation and search for valleys (12 atoms, 12 bands, 524 irreducible k-points): 4 s on 4 vCPUs (AMD EPYC).", "Together these used 34 vCPU-minutes."]}}